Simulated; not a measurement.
{"formula": "V6W3Mo", "space_group": "P2_1/m", "property": "orbital make-up of the electronic states", "method": {"name": "r²SCAN, with Löwdin's projections of the states", "program": "our DFT code", "known_error": "In our tests on 61 crystals, our DFT code and VASP agreed within 0.05 eV on a centre and 1 point on a share nine times in ten, but another choice of orbitals often changes a share by 10 to 60% of itself, and typically moves a centre by 0.1 eV, or by 0.3 for an early metal's d and 0.7 for a metal's p."}, "notes": ["Our DFT code projects the states on free atoms' orbitals, made orthogonal by Löwdin's method, and our own script averages over energy, so counts and shares are approximate.", "A shell's centre is the mean energy of the middle 80% of its filled states, over all its element's atoms, and its marks are the means around their 10% and 90% points. Its count includes its share of the bonds, so a formally empty shell has one too.", "Energies are from the Fermi level, and states are counted down to −17 eV. A shell may have gaps between its marks, so its centre is a mean and needn't be a level. Weight in a distant band can pull a mark far out, and the centre too.", "Densities of states are of both spins, and are converged to about 5%, except beside narrow peaks and in dips. Those at the Fermi level are averaged over about 0.1 eV, so beside a steep edge they take in its tail.", "The rest of the states lies in shells that aren't named, such as most elements' outer s, or in no orbital, as between the atoms. Most metals' empty p shells aren't projected on, so their neighbours' counts and shares take in part of that weight.", "These states are calculated without spin–orbit coupling, which would split W 5d.", "The remaining notes are on the crystal's structure and ground state.", "r²SCAN can give a metal moments that are too large, or that the real one lacks, and can choose the wrong order."], "values": {"filled_shells": {"V 3d": {"electrons_per_atom": 3.9, "centre_eV": -1.57, "lower_mark_eV": -3.5, "upper_mark_eV": -0.3}, "W 5d": {"electrons_per_atom": 5.1, "centre_eV": -2.21, "lower_mark_eV": -4.0, "upper_mark_eV": -0.6}, "Mo 4d": {"electrons_per_atom": 5.4, "centre_eV": -2.1, "lower_mark_eV": -3.8, "upper_mark_eV": -0.6}}, "states_at_the_fermi_level_per_eV_per_atom": 0.87, "mean_states_per_eV_per_atom_in_ranges_from_the_fermi_level": {"−1.5 to 0 eV": 1.42, "−0.3 to 0 eV": 1.11, "0 to 0.3 eV": 0.74, "0 to 1.5 eV": 0.59}, "shares_at_the_fermi_level_percent": {"V 3d": 62, "W 5d": 18, "Mo 4d": 5, "the rest": 16}, "states_at_the_fermi_level_per_eV_per_atom_of_its_element": {"V 3d": 0.9, "W 5d": 0.51, "Mo 4d": 0.43}}, "structure": {"cell": {"a": 7.486, "b": 4.31, "c": 9.172, "beta": 105.86}, "sites": [["V", "2e", 0.0493, 0.25, 0.3994], ["V", "2e", 0.15, 0.25, 0.6981], ["V", "2e", 0.2484, 0.25, 0.9999], ["V", "2e", 0.4496, 0.25, 0.5996], ["V", "2e", 0.6514, 0.25, 0.2001], ["V", "2e", 0.8511, 0.25, 0.8007], ["W", "2e", 0.3507, 0.25, 0.3012], ["W", "2e", 0.5463, 0.25, 0.8982], ["W", "2e", 0.7542, 0.25, 0.499], ["Mo", "2e", 0.9484, 0.25, 0.1029]], "relaxed_in": "r²SCAN", "starting_structure": "a calculated one from the Alexandria database"}, "ground_state": {"method": "r²SCAN", "program": "our DFT code", "energy_above_hull_meV_per_atom": 6, "magnetic_order": "ferromagnetic"}, "notes_on_the_results": {"notes": ["Within 1.5 eV of the Fermi level the density of states, per eV and atom and averaged over about 0.1 eV, is highest (1.80) at −0.60 eV. It stays above half of that from −2.43 to −0.03 eV, which reaches beyond those 1.5 eV. Within 1.5 eV of the Fermi level it is lowest (0.45) at +0.65 eV."]}, "run_times": {"this_property": ["Our DFT code, r²SCAN single point with density of states (20 atoms, 160 k-points, 1,080-point k-mesh for the density of states, spin-polarised): 4.5 min on 16 vCPUs (AMD EPYC)."]}}